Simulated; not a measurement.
{"formula": "La3Au8Al3", "space_group": "C2/m", "property": "plasma frequency and Fermi velocity", "method": {"name": "r²SCAN", "program": "The DFT code and BoltzTraP2 26.3.1", "known_error": "In our tests on 28 metals, its plasma frequencies missed the measured ones by 13% in the median and were mostly too high, most of all in the magnets Fe and FeSn, at 1.7 and 2.6 times the measured."}, "notes": ["BoltzTraP2 interpolated the bands from 4236 irreducible k-points. The sums over the Fermi surface are at 300 K, without spin–orbit coupling. The plasma frequency is Drude's, unscreened. All electrons are taken to have one mean free path λ, which isn't calculated. Correlations that make electrons heavier are left out."], "values": {"plasma_frequency_eV": 3.42, "rms_fermi_velocity_1e5_m_per_s": 4.42, "resistivity_times_mean_free_path_1e-16_ohm_m2": 20.1, "lowest_plasma_frequency_eV": 2.67, "highest_plasma_frequency_eV": 4.27, "resistivity_times_mean_free_path_along_best_axis_1e-16_ohm_m2": 13.6, "resistivity_times_mean_free_path_along_worst_axis_1e-16_ohm_m2": 32.1}, "structure": {"cell": {"a": 16.898, "b": 4.6, "c": 9.135, "beta": 123.27}, "sites": [["La", "2a", 0, 0, 0], ["La", "4i", 0.295, 0, 0.2592], ["Au", "4i", 0.1179, 0, 0.835], ["Au", "4i", 0.1414, 0, 0.4365], ["Au", "4i", 0.3586, 0, 0.9626], ["Au", "4i", 0.4861, 0, 0.6561], ["Al", "2c", 0, 0, 0.5], ["Al", "4i", 0.3273, 0, 0.6578]], "relaxed_in": "r²SCAN", "starting_structure": "a calculated one from the Alexandria database"}, "ground_state": {"method": "r²SCAN", "program": "dft", "energy_above_hull_meV_per_atom": 21, "magnetic_order": "none"}, "notes_on_the_results": {"notes": ["The plasma frequency is 4.27 eV along b, 3.11 at 28° from the normal to the ab plane and 2.67 at 9° from [10−1], with a root mean square of 3.42. On their own k-mesh, these sums have 0.49 states per eV and atom at the Fermi level.", "The resistivity times λ is 13.6 × 10⁻¹⁶ Ω m² along b, 22.4 at 28° from the normal to the ab plane and 32.1 at 8° from [10−1], with a harmonic mean of 20.1."]}, "run_times": {"this_property": ["r²SCAN single point with band energies, 14 runs (14 atoms, 144 k-points): from 13 s (bands at 72 k-points) to 76 s (bands at 847 k-points) on 16 vCPUs (AMD EPYC), summing to 12 min.", "BoltzTraP2, band interpolation and Boltzmann transport, 4 runs (14 atoms, 7 bands): from 4 s (72 irreducible k-points) to 14 s (1,412 irreducible k-points) on 4 vCPUs (AMD EPYC), summing to 27 s.", "BoltzTraP2, band interpolation and Boltzmann transport (14 atoms, 7 bands, 4,236 irreducible k-points): 68 s on 32 vCPUs (AMD EPYC).", "Together these used 3.7 vCPU-hours."]}}